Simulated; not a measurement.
{"formula": "KLiNpBr6", "space_group": "P-31c", "property": "relaxed structure and formation energy", "method": {"name": "r²SCAN+U (U = 1 eV on Np)", "program": "dft", "known_error": "On 18 oxides and halides of Np and Pu in our tests, each left out of the fit of its elements' energies, it missed measured formation enthalpies by 0.04 eV per atom on average, but, partly against estimated enthalpies, it put some halides 0.05 to 0.27 too low."}, "notes": ["A learned potential took the relaxation's first steps, and DFT finished it. No distortion of lower symmetry was looked for, except any that an order of spins or orbitals brings, so the crystal may be unstable against one.", "The values with spin–orbit coupling rest on a further run, with no atom moved and the spins started along c. All the others leave it out.", "The hull is built from a list of measured and predicted phases of these elements, in the same method. Most of those were relaxed by a learned potential and then loosely by DFT, which in a few left the potential's cell as it was.", "The energies of the metals with a U, and of O₂, F₂ and Cl₂, each have a shift that is fitted to measured formation enthalpies.", "In our tests on halides, partly against estimated enthalpies, the method favoured trivalent Np too much, by up to 0.25 eV per atom, which bears on the energy above the hull.", "The formation energy is relative to bcc K, bcc Li, Np's fitted energy and solid Br₂.", "Our list of phases has no other structure of this formula, so none was compared.", "The moments on neptunium are the spins alone, without the orbital moment, which opposes the spin and is usually as large or larger. The real moments on neptunium, and their order, may be quite different, or they may vanish.", "Neptunium has no stable isotope, so this crystal is radioactive.", "The formation energy isn't corrected for spin–orbit coupling.", "In our tests on NpO₂ and PuO₂, the gap in r²SCAN+U was 0.9 to 1.4 eV too narrow (against the measured gaps in McCleskey et al., J. Appl. Phys. 113, 013515, 2013).", "With spin–orbit coupling a gap in r²SCAN+U is usually too narrow, so it needn't be nearer the real one than the gap without.", "r²SCAN+U can choose the wrong magnetic order, or give one to a crystal that really has none."], "caution": "Some of these results are doubtful; see the notes after them.", "structure": {"cell": {"a": 7.128, "c": 14.418}, "sites": [["K", "2b", 0, 0, 0], ["Li", "2c", "1/3", "2/3", 0.25], ["Np", "2d", "2/3", "1/3", 0.25], ["Br", "12i", -0.0007, 0.3636, 0.64]], "relaxed_in": "r²SCAN+U (U = 1 eV on Np)", "before_relaxation": {"source": "a calculated one from the Alexandria database", "space_group": "P-31c", "cell": {"a": 7.191, "c": 14.667}, "sites": [["K", "2b", 0, 0, 0], ["Li", "2c", "1/3", "2/3", 0.25], ["Np", "2d", "2/3", "1/3", 0.25], ["Br", "12i", 0.001, 0.3669, 0.6415]]}}, "values": {"formation_energy_eV_per_atom": -1.757, "energy_above_hull_meV_per_atom": 12, "band_gap_eV": 2.1, "gap_is_direct": true, "least_direct_gap_eV": 2.1, "density_g_per_cm3": 3.99, "volume_Å3_per_atom": 35.25, "magnetic_order": "ferromagnetic", "kind_of_order_is_decided_in_this_method": false, "net_moment_μB_per_formula_unit": 3.0, "band_gap_with_spin_orbit_eV": 1.93, "dimensions_of_bonding": 3, "is_polar": false, "nearest_neighbours_Å": {"Li–Br": 2.77, "Np–Br": 2.78, "K–Br": 3.29}, "neighbours": {"K": "6 Br at 3.29 Å [KBr₆ octahedron, angles 86 to 94°]", "Li": "6 Br at 2.77 Å [LiBr₆ octahedron, angles 84 to 95°]", "Np": "6 Br at 2.78 Å [NpBr₆ octahedron, angles 84 to 95°]", "Br": "1 Li at 2.77 Å, 1 Np at 2.78 Å and 1 K at 3.29 Å"}, "lowest_mixture_of_other_formulas": [{"formula": "K2NpBr6", "space_group": "P2_1/c", "share_of_atoms": 0.5, "formation_energy_eV_per_atom": -1.846, "structure_is_from": "Alexandria"}, {"formula": "Li2NpBr6", "space_group": "P-31c", "share_of_atoms": 0.5, "formation_energy_eV_per_atom": -1.693, "structure_is_by_analogy": true}], "energy_above_that_mixture_meV_per_atom": 12}, "notes_on_the_results": {"notes": ["Through its 6 Br, Li shares edges with 3 Np. Through its 6 Br, Np shares edges with 3 Li. That count leaves out K.", "The magnetic order is undecided, since the lowest states are too close to rank with confidence. The spins lie 7.1 Å or more apart and hardly couple, so they would be paramagnetic at all but the lowest temperatures.", "The gap depends on the order: in r²SCAN+U and on the same k-points, another state, with opposed spins and no net moment, has a gap that is 0.07 eV wider.", "Occupations of the f shells' natural orbitals, out of 1 for each spin, with U = 1 eV on Np: Np, majority 1.00 × 3, 0.16 × 3, 0.00 and minority 0.10, 0.09 × 2, 0.03 × 2, 0.02, 0.00. These 5f orbitals are found without spin–orbit coupling, which would mix them, so the real states are combinations of them.", "The electrons with a U may settle in several states, and this is the lowest that a search found in this cell.", "The band gap is direct, at Γ. Both edges of the gap belong to the majority spin. The conduction bands are as low at M, to within 0.01 eV."]}, "run_times": {"relaxation_and_ground_state": ["The learned potential PET-OMat, first guess at the structure, which DFT may not use (18 atoms): 7 s on 4 vCPUs (Intel Xeon).", "r²SCAN+U single point, 9 runs (18 atoms): from 29 s (12 k-points, light settings) to 98 s (32 k-points, spin-polarised) on 4 vCPUs (Intel Xeon), summing to 7.3 min.", "r²SCAN+U single point, 4 runs (36 atoms, spin-polarised, light settings): from 27 s (6 k-points) to 2.4 min (16 k-points) on 16 vCPUs (Intel Xeon), summing to 4.1 min.", "r²SCAN+U search for the lowest filling of the orbitals, 2 runs (18 atoms, 4 k-points, spin-polarised, light settings): 20 to 33 s each on 4 vCPUs (Intel Xeon).", "r²SCAN+U relaxation, 3 runs (18 atoms, spin-polarised): from 47 s (75 k-points, 2 steps) to 3.5 min (32 k-points, 10 steps) on 16 vCPUs, summing to 5.8 min.", "r²SCAN+U single point with band energies, 3 runs (18 atoms, spin-polarised): from 20 s (12 k-points, bands at 11 k-points) to 56 s (75 k-points, bands at 29 k-points) on 16 vCPUs (Intel Xeon), summing to 2.0 min.", "r²SCAN+U+SOC single point with band energies, 2 runs (18 atoms, 12 k-points): 2.3 min (bands at 11 k-points) and 16 min (with a search for the band edges over many further k-points) on 16 vCPUs (Intel Xeon).", "Together these used 8.5 vCPU-hours."]}}